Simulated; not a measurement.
{"formula": "PbV(OH)2F3", "space_group": "P-1", "property": "refractive index and optical absorption", "method": {"name": "r²SCAN+U+rVV10 by independent particles, moved to HSE06's gap, without excitons, local fields, phonons or spin–orbit coupling", "program": "dft", "known_error": "We have no test on magnets, and in our tests on 54 other crystals with direct gaps over 1.2 eV, it missed the refractive index measured below the gap by 3% on average."}, "notes": ["In a magnet one shift for all transitions is crude, and those within an ion's own shell, which colour many such crystals, are missing. Local fields would lower the index and the absorption most for light polarised perpendicular to its layers. In our tests on four layered semiconductors, that index less the one within the layers was 0.2 to 0.6 too high, so a large birefringence may be half the real one, and a small one many times too small or of the wrong sign. If p, d or f levels of Pb form a band edge, spin–orbit coupling mixes them, which can brighten a weak or forbidden transition, though not one that parity forbids, and can shrink the spread between polarisations.", "The onsets share the error of HSE06's gap. In our tests on seven magnetic oxides of Ti or V, HSE06's gap was 0.9 to 2.2 eV wider than the measured one.", "The remaining notes are on the crystal's structure and ground state.", "In our tests on five chlorides and bromides, the gap in r²SCAN with a U was up to 1.5 eV too narrow. We have tested no fluoride, whose gap may be several eV too narrow.", "r²SCAN+U+rVV10 can choose the wrong magnetic order, or give one to a crystal that really has none."], "caution": "Some of these results are doubtful; see the notes after them.", "values": {"refractive_index_at_long_wavelengths": 1.76, "electronic_permittivity": 3.11, "refractive_index_at_589_nm": 1.79, "refractive_index_at_589_nm_by_polarisation": {"at 28° from a": 1.75, "at 38° from c": 1.8, "at 30° from b": 1.82}, "birefringence_at_long_wavelengths": 0.063, "birefringence_at_589_nm": 0.072, "abbe_number": 42, "onset_of_direct_absorption_at_1_per_μm_eV": 4.75, "onset_above_band_gap_eV": 1.33, "onset_of_direct_absorption_at_10_per_μm_eV": 5.54, "direct_absorption_at_589_nm_per_μm": 0, "efficiency_of_an_ideal_solar_cell_0.5_μm_thick_by_direct_absorption_percent": 0.4}, "structure": {"cell": {"a": 5.132, "b": 6.24, "c": 6.988, "alpha": 74.61, "beta": 88.07, "gamma": 72.08}, "sites": [["Pb", "2i", 0.2063, 0.1839, 0.1877], ["V", "2i", 0.161, 0.3092, 0.6739], ["O", "2i", 0.1065, 0.6473, 0.5562], ["O", "2i", 0.1024, 0.6063, 0.1252], ["H", "2i", 0.2742, 0.6934, 0.5421], ["H", "2i", 0.2744, 0.6445, 0.1256], ["F", "2i", 0.2021, 0.9827, 0.7807], ["F", "2i", 0.4459, 0.278, 0.8739], ["F", "2i", 0.4427, 0.2375, 0.4889]], "relaxed_in": "r²SCAN+U+rVV10 (U = 1 eV on V)", "starting_structure": "a calculated one from the Open Quantum Materials Database"}, "ground_state": {"method": "r²SCAN+U+rVV10", "program": "dft", "energy_above_hull_meV_per_atom": 4, "magnetic_order": "antiferromagnetic"}, "notes_on_the_results": {"notes": ["Every transition is moved up by 1.65 eV, which makes the least direct gap 3.49 eV, as in HSE06. The band gap in HSE06 is 3.43 eV, and without phonons nothing is absorbed between the two.", "The transition across r²SCAN+U+rVV10's least direct gap is forbidden or nearly so: its Kane energy 2|p|²/m is under 0.01 eV. No transition at that point up to 3.0 eV higher has a mean Kane energy of 1 eV.", "Direct absorption that is under 1 per μm, but can still matter in a thick piece, begins at the least direct gap of 3.49 eV.", "Some polarisation reaches 1 per μm at 3.49 eV, but from 3.75 to 4.72 eV none does, and only at 5.25 eV do they all. The first polarisation lies at 7° from c and the last at 11° from c, 17° apart. In between, the strongest absorption falls back to 0.00 per μm, at 3.96 eV.", "Up to 10 eV, the mean ε₂, smoothed by 0.1 eV, has peaks of 0.88 at 5.7 eV and 5.5 at 9.5 eV.", "A weaker band lies below the main absorption, and the onset at 1 per μm may be either's."]}, "run_times": {"this_property": ["HSE06 single point with band energies (36 atoms, 18 k-points, bands at 7 k-points, spin-polarised): 2.4 min on 16 vCPUs (Intel Xeon).", "r²SCAN+U+rVV10 single point with independent-particle optics (36 atoms, 108 k-points, 239 bands, k·p interpolation between the k-points, spin-polarised): 4.2 min on 16 vCPUs (Intel Xeon).", "r²SCAN+U+rVV10 single point with independent-particle optics (36 atoms, 108 k-points, 1 k-point for the optics, 69 empty bands, spin-polarised): 2.9 min on 16 vCPUs (Intel Xeon).", "Together these used 2.5 vCPU-hours."]}}